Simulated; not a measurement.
{"formula": "MgTiO3", "space_group": "R-3", "property": "each d shell's own U and V, and the gap and moments with them", "method": {"name": "linear response for U and V, starting from the crystal as relaxed in r²SCAN", "program": "dft", "settings": {"element": "Ti"}, "run_in": "PBEsol+U+V", "as_run": ["The DFT code calculated U and V by linear response in PBEsol, without spin and with no atom moved, and repeated that until they were self-consistent."], "by_quantity": ["band gap: PBEsol with its own U and V"], "in_general": "U, the repulsion within a d shell, and V, that with the ligands' p shells, come from their occupations' response to shifted levels, self-consistently in PBEsol, on the ground state's structure and magnetic order. A U belongs to its functional and orbitals, here the 2+ ions'. Gaps missed measured ones by 0.7 eV on average. A 3d oxide's valence top can be falsely O p, as in LiCoO₂. The DFT code calculates the states, their responses and each U and V. Our own scripts take means, gaps and orbitals' shares from its outputs, and the middle of any V that it gives only as a range.", "caveats": ["U and V are calculated, but the orbitals on which they act were chosen here partly for giving gaps nearer to some measured ones, perhaps including this crystal's."]}, "notes": ["The DFT code calculated U and V by linear response in PBEsol, without spin and with no atom moved, and repeated that until they were self-consistent."], "values": {"mean_U_by_linear_response_in_eV": 5.66, "mean_V_to_the_ligands_by_linear_response_in_eV": 1.1, "band_gap_by_PBEsol+U+V_in_eV": 4.85, "largest_moment_of_an_atom_by_PBEsol+U+V_in_μB": 0, "d_share_of_the_valence-band_top_by_PBEsol+U+V_in_%": 3}, "structure": {"cell": {"a": 5.054, "c": 13.879}, "sites": [["Mg", "6c", 0, 0, 0.1454], ["Ti", "6c", 0, 0, 0.356], ["O", "18f", 0.0177, 0.3717, 0.92]], "relaxed_in": "r²SCAN", "starting_structure": "a measured one from the Crystallography Open Database"}, "notes_on_the_results": {"notes": ["U: Ti 5.66 eV. V: Ti–O 1.25 eV at 1.86 Å and 0.95 eV at 2.10 Å.", "Raising the d levels of one Ti atom drives electrons out of its shell at 0.332 per eV with the potential held, and at 0.121 once the other electrons have responded. U is roughly the difference of those two rates' reciprocals.", "Occupations of the natural d orbitals, out of 1: Ti, 2.00 electrons, 0.28 × 2, 0.15 × 3 of each spin.", "Band gap: U and V give 4.85 eV, the same U alone gives 4.32 eV, and plain PBEsol gives 3.61 eV.", "Within 0.3 eV of the k-mesh's band edges, the valence band is 95% O p and 3% Ti d, and the conduction band 85% Ti d and 10% O p. Here d is counted on the 2+ ions' orbitals."]}, "run_times": {"this_calculation": ["PBEsol+U+V self-consistent Hubbard parameters by DFPT with ground states and bands (10 atoms, 16 k-points, 16-point q-mesh): 3.0 min on 4 vCPUs (Intel Xeon)."]}}